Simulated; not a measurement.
{"series": "Loss of a proton from Mg(II) with 1 × L, at a net charge of 0", "what_changes": "the ligand L", "about": "These values are gathered from the members' own records, and the series may have further members that aren't given here. A pair of members is compared in the methods that have both. The methods disagree on it if two put it in opposite orders, each by more than any stated margin, and it's otherwise too close to tell if one is within that margin. Signs are counted likewise. A percentage is null where the mean size is within the margin. Agreement between methods doesn't show that they're right.", "quantities": [{"quantity": "pKa, with 12 outer waters", "methods_and_checks": ["Single points in def2-TZVPD and SMD water, with any CCSD(T) in a local approximation (DLPNO) and near its basis limit, on B3LYP-D4's structures and vibrations of the lowest forms that a learned potential proposed, at 25 °C. Any CCSD(T) has ωB97M-V's outer waters. All methods share their arrangements, which scatter by about 6 kJ/mol a solute, so small differences between members may be chance. Against 183 pKa values of complexes and oxoacids that were measured, or follow from measured constants, ωB97M-V's values with 12 outer waters were 1.6 powers of ten off on average (26% of their mean size), with a mean error of −0.3. The other methods' average misses were: PBE0-D3(BJ) 2.2, r²SCAN-D4 2.6, CCSD(T) 2.1 (on 81). Between like-charged cases that differ only in the ion or the ligand, the 1548 changes were off by 55% of their measured mean size, and 90% of the 1221 of a power of ten or more had the right sign. Within one oxidation state, the 563 changes were off by 80% of their measured mean size, and 85% of the 362 of a power of ten or more had the right sign. The check of ωB97M-V, whose marks were 2 powers of ten, 50% and 85%, was missed. "], "members": [{"member": "1-hydroxyethane-1,1-diphosphonate", "note": "[Mg(C₂H₆O₇P₂)(H₂O)₄] ⇌ [Mg(C₂H₅O₇P₂)(H₂O)₄]⁻ + H⁺.", "ωB97M-V": 7.1, "PBE0-D3(BJ)": 6.4, "r²SCAN-D4": 6.4}, {"member": "L-tartrate", "note": "[Mg(C₄H₄O₆)(H₂O)₅] ⇌ [Mg(C₄H₃O₆)(H₂O)₄]⁻ + H₂O + H⁺.", "ωB97M-V": 10.1, "PBE0-D3(BJ)": 8.2, "r²SCAN-D4": 8.3}, {"member": "catecholate", "note": "[Mg(C₆H₄O₂)(H₂O)₄] ⇌ [Mg(C₆H₄O₂)(OH)(H₂O)₂]⁻ + H₂O + H⁺.", "ωB97M-V": 13.5, "PBE0-D3(BJ)": 10.7, "r²SCAN-D4": 11.2}, {"member": "citrate", "note": "[Mg(C₆H₆O₇)(H₂O)₃] ⇌ [Mg(C₆H₅O₇)(H₂O)₃]⁻ + H⁺.", "ωB97M-V": 1.2, "PBE0-D3(BJ)": 1.0, "r²SCAN-D4": -0.2}, {"member": "malonate", "note": "[Mg(C₃H₂O₄)(H₂O)₄] ⇌ [Mg(C₃H₂O₄)(OH)(H₂O)₃]⁻ + H⁺.", "ωB97M-V": 9.9, "PBE0-D3(BJ)": 8.7, "r²SCAN-D4": 7.5}, {"member": "oxalate", "note": "[Mg(C₂O₄)(H₂O)₄] ⇌ [Mg(C₂O₄)(OH)(H₂O)₃]⁻ + H⁺.", "ωB97M-V": 12.3, "PBE0-D3(BJ)": 10.0, "r²SCAN-D4": 9.9}, {"member": "sulfate", "note": "[Mg(SO₄)(H₂O)₅] ⇌ [Mg(SO₄)(OH)(H₂O)₄]⁻ + H⁺.", "ωB97M-V": 9.9, "PBE0-D3(BJ)": 9.5, "r²SCAN-D4": 8.5}], "agreement": {"margin": 0.5, "all methods": {"on_each_member's_sign": {"agree": 6, "disagree": 0, "too_close_to_tell": 1}, "on_each_pair's_order": {"agree": 17, "disagree": 0, "too_close_to_tell": 4}}, "PBE0-D3(BJ) against ωB97M-V": {"on_each_member's_sign": {"agree": 7, "disagree": 0}, "on_each_pair's_order": {"agree": 17, "disagree": 0, "too_close_to_tell": 4}, "mean_difference": -1.36, "mean_absolute_difference_as_percent_of_the_mean_size": 14.8, "mean_absolute_difference_in_changes_between_members_as_percent_of_their_mean_size": 26.9}, "r²SCAN-D4 against ωB97M-V": {"on_each_member's_sign": {"agree": 6, "disagree": 0, "too_close_to_tell": 1}, "on_each_pair's_order": {"agree": 18, "disagree": 0, "too_close_to_tell": 3}, "mean_difference": -1.77, "mean_absolute_difference_as_percent_of_the_mean_size": 19.4, "mean_absolute_difference_in_changes_between_members_as_percent_of_their_mean_size": 16.8}}}, {"quantity": "pKa, with no outer waters", "methods_and_checks": ["Single points in def2-TZVPD and SMD water, with any CCSD(T) in a local approximation (DLPNO) and near its basis limit, on B3LYP-D4's structures and vibrations of the lowest forms that a learned potential proposed, at 25 °C. Each species' form was chosen by ωB97M-V, allowing for outer waters, and so needn't be its lowest without them, or in another method. Against 184 pKa values of complexes and oxoacids that were measured, or follow from measured constants, ωB97M-V's values with no outer waters were 3.7 powers of ten off on average (61% of their mean size), with a mean error of −1.6. The other methods' average misses were: PBE0-D3(BJ) 3.7, r²SCAN-D4 3.6, LC-ωPBE-D3(BJ) 3.8, CCSD(T) 4.3 (on 98). Between like-charged cases that differ only in the ion or the ligand, the 1583 changes were off by 91% of their measured mean size, and 87% of the 1256 of a power of ten or more had the right sign. Within one oxidation state, the 564 changes were off by 118% of their measured mean size, and 85% of the 363 of a power of ten or more had the right sign. The check of ωB97M-V, whose marks were 2 powers of ten, 50% and 85%, was missed. "], "members": [{"member": "1-hydroxyethane-1,1-diphosphonate", "note": "[Mg(C₂H₆O₇P₂)(H₂O)₄] ⇌ [Mg(C₂H₅O₇P₂)(H₂O)₄]⁻ + H⁺.", "ωB97M-V": 5.2, "PBE0-D3(BJ)": 7.7, "r²SCAN-D4": 6.1, "LC-ωPBE-D3(BJ)": 7.9}, {"member": "L-tartrate", "note": "[Mg(C₄H₄O₆)(H₂O)₅] ⇌ [Mg(C₄H₃O₆)(H₂O)₄]⁻ + H₂O + H⁺.", "ωB97M-V": 14.3, "PBE0-D3(BJ)": 16.6, "r²SCAN-D4": 16.0, "LC-ωPBE-D3(BJ)": 16.0}, {"member": "catecholate", "note": "[Mg(C₆H₄O₂)(H₂O)₄] ⇌ [Mg(C₆H₄O₂)(OH)(H₂O)₂]⁻ + H₂O + H⁺.", "ωB97M-V": 13.1, "PBE0-D3(BJ)": 15.5, "r²SCAN-D4": 15.1, "LC-ωPBE-D3(BJ)": 15.5}, {"member": "citrate", "note": "[Mg(C₆H₆O₇)(H₂O)₃] ⇌ [Mg(C₆H₅O₇)(H₂O)₃]⁻ + H⁺.", "ωB97M-V": 3.3, "PBE0-D3(BJ)": 6.4, "r²SCAN-D4": 5.1, "LC-ωPBE-D3(BJ)": 6.2}, {"member": "malonate", "note": "[Mg(C₃H₂O₄)(H₂O)₄] ⇌ [Mg(C₃H₂O₄)(OH)(H₂O)₃]⁻ + H⁺.", "ωB97M-V": 14.2, "PBE0-D3(BJ)": 16.7, "r²SCAN-D4": 15.3, "LC-ωPBE-D3(BJ)": 17.0}, {"member": "oxalate", "note": "[Mg(C₂O₄)(H₂O)₄] ⇌ [Mg(C₂O₄)(OH)(H₂O)₃]⁻ + H⁺.", "ωB97M-V": 13.9, "PBE0-D3(BJ)": 16.3, "r²SCAN-D4": 15.1, "LC-ωPBE-D3(BJ)": 16.6}, {"member": "sulfate", "note": "[Mg(SO₄)(H₂O)₅] ⇌ [Mg(SO₄)(OH)(H₂O)₄]⁻ + H⁺.", "ωB97M-V": 13.4, "PBE0-D3(BJ)": 16.0, "r²SCAN-D4": 14.7, "LC-ωPBE-D3(BJ)": 16.2}], "agreement": {"margin": 0.5, "all methods": {"on_each_member's_sign": {"agree": 7, "disagree": 0}, "on_each_pair's_order": {"agree": 12, "disagree": 2, "too_close_to_tell": 7}}, "PBE0-D3(BJ) against ωB97M-V": {"on_each_member's_sign": {"agree": 7, "disagree": 0}, "on_each_pair's_order": {"agree": 16, "disagree": 0, "too_close_to_tell": 5}, "mean_difference": 2.54, "mean_absolute_difference_as_percent_of_the_mean_size": 23.0, "mean_absolute_difference_in_changes_between_members_as_percent_of_their_mean_size": 5.6}, "r²SCAN-D4 against ωB97M-V": {"on_each_member's_sign": {"agree": 7, "disagree": 0}, "on_each_pair's_order": {"agree": 14, "disagree": 0, "too_close_to_tell": 7}, "mean_difference": 1.43, "mean_absolute_difference_as_percent_of_the_mean_size": 12.9, "mean_absolute_difference_in_changes_between_members_as_percent_of_their_mean_size": 10.0}, "LC-ωPBE-D3(BJ) against ωB97M-V": {"on_each_member's_sign": {"agree": 7, "disagree": 0}, "on_each_pair's_order": {"agree": 14, "disagree": 0, "too_close_to_tell": 7}, "mean_difference": 2.57, "mean_absolute_difference_as_percent_of_the_mean_size": 23.3, "mean_absolute_difference_in_changes_between_members_as_percent_of_their_mean_size": 8.7}}}]}